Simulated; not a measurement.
{"formula": "SrRu4Bi12", "space_group": "Im-3", "property": "electric field gradients and quadrupole couplings", "method": {"name": "r²SCAN+rVV10", "program": "dft", "known_error": "In our tests on 74 crystals, 83 quadrupole couplings of various elements lay typically 10% from the measured ones, and within 25% four times in five, though small ones can be far off."}, "notes": ["The gradients are for atoms at rest. Vzz is the tensor's principal value of largest size. A coupling is the size of eQVzz/h, for the isotope's tabulated quadrupole moment Q (Stone, IAEA, INDC(NDS)-0833, 2021, and for Bi arXiv:2503.19488). The gradients are calculated with harder PAW data than usual, which can change the gradients at elements other than Bi by about a tenth.", "Spin–orbit coupling is left out, which can move the gradients at and beside Bi. In our tests it moved some heavy elements' by next to nothing, and Bi's in Bi₂Se₃ by over half."], "caution": "Some of these results are doubtful; see the notes after them.", "values": {"sites": {"Sr": {"Vzz_1e21_V_per_m2": 0.0}, "Ru": {"Vzz_1e21_V_per_m2": 4.17, "asymmetry": 0.0, "isotope": "101Ru", "quadrupole_coupling_size_MHz": 46.4, "highest_NQR_line_MHz": 13.9}, "Bi": {"Vzz_1e21_V_per_m2": -44.8, "asymmetry": 0.28, "Vzz_axis": "along ⟨100⟩", "isotope": "209Bi", "quadrupole_coupling_size_MHz": 457, "highest_NQR_line_MHz": 75.7}}}, "structure": {"cell": {"a": 9.692}, "sites": [["Sr", "2a", 0, 0, 0], ["Ru", "8c", 0.25, 0.25, 0.25], ["Bi", "24g", 0, 0.161, 0.3378]], "relaxed_in": "r²SCAN+rVV10", "starting_structure": "a guess, made by putting other elements into another crystal's structure, and relaxing or resizing it with learned potentials"}, "ground_state": {"method": "r²SCAN+rVV10", "program": "dft", "energy_above_hull_meV_per_atom": 56, "magnetic_order": "none"}, "notes_on_the_results": {"notes": ["By Löwdin's projections, Bi's p orbital along the axis of Vzz holds 1.14 electrons, and the two across it 1.01 each on average. These counts move charge from anions to cations, so they compare only between sites with like neighbours, and to about 0.03 electron. In our tests an imbalance of under 0.2 electron followed the gradient poorly.", "At Ru, a coarser mesh of k-points may change the gradient by up to a quarter, or by 0.04 × 10²¹ V/m² where it is small.", "The remaining notes are on the crystal's structure and ground state.", "Spin–orbit coupling takes the ground state's density of states at the Fermi level from 0.76 to 0.49 per eV per atom. So large a change may come from a sharp peak, and is then unreliable."]}, "run_times": {"this_property": ["r²SCAN+rVV10 single point with electric field gradients, 2 runs (17 atoms, 800 eV cutoff): 25 s (6×6×6 k-mesh) and 59 s (8×8×8 k-mesh) on 16 vCPUs (Intel Xeon).", "r²SCAN+rVV10 single point (17 atoms, 6×6×6 k-mesh): 19 s on 16 vCPUs (Intel Xeon).", "Together these used 27 vCPU-minutes."]}}